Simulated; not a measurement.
{"series": "Responses to fields and strains: Fluorite oxides with 4 Gd on cation sites, 2 Ti on cation sites and 2 anion vacancies, in a cell of 32 formula units, stress-free", "what_changes": "the host", "about": "These values are gathered from the members' own records, and the series may have further members that aren't given here. A pair of members is compared in the methods that have both. The methods disagree on it if two put it in opposite orders, each by more than any stated margin, and it's otherwise too close to tell if one is within that margin. Signs are counted likewise. A percentage is null where the mean size is within the margin. Agreement between methods doesn't show that they're right.", "quantities": [{"quantity": "the polar phase's mean static permittivity", "methods_and_checks": ["DFT, for one domain at 0 K, from structures that the learned potential PET-MAD proposed. Each functional has its own relaxations. Against measurements, the static permittivity of stress-free cells in r²SCAN+rVV10 had errors of −31 to +145% (8 values) in HfO2 and its alloys and −11 to +27% (6 values) in ZrO2 and its alloys."], "members": [{"member": "Hf0.5Zr0.5O2", "note": "In every method the polar cell lies 25 to 26% of the way from the pure phase to the antipolar phase, so its piezoelectric constants can be far from an undistorted one's.", "r²SCAN+rVV10": 24.7, "r²SCAN": 25.5, "PBEsol": 26.2, "LDA": 24.9, "HSE06": 24.8}, {"member": "HfO2", "note": "In every method the polar cell lies 26% of the way from the pure phase to the antipolar phase, so its piezoelectric constants can be far from an undistorted one's.", "r²SCAN+rVV10": 23.2, "r²SCAN": 23.9, "PBEsol": 24.6, "LDA": 23.4, "HSE06": 23.2}, {"member": "ZrO2", "note": "In every method the polar cell lies 26 to 27% of the way from the pure phase to the antipolar phase, so its piezoelectric constants can be far from an undistorted one's.", "r²SCAN+rVV10": 27.0, "r²SCAN": 27.8, "PBEsol": 28.5, "LDA": 27.4, "HSE06": 26.8}], "agreement": {"margin": 0.3, "all methods": {"on_each_member's_sign": {"agree": 3, "disagree": 0}, "on_each_pair's_order": {"agree": 3, "disagree": 0}}, "r²SCAN against r²SCAN+rVV10": {"on_each_member's_sign": {"agree": 3, "disagree": 0}, "on_each_pair's_order": {"agree": 3, "disagree": 0}, "mean_difference": 0.767, "mean_absolute_difference_as_percent_of_the_mean_size": 3.1, "mean_absolute_difference_in_changes_between_members_as_percent_of_their_mean_size": 2.6}, "PBEsol against r²SCAN+rVV10": {"on_each_member's_sign": {"agree": 3, "disagree": 0}, "on_each_pair's_order": {"agree": 3, "disagree": 0}, "mean_difference": 1.47, "mean_absolute_difference_as_percent_of_the_mean_size": 5.9, "mean_absolute_difference_in_changes_between_members_as_percent_of_their_mean_size": 2.6}, "LDA against r²SCAN+rVV10": {"on_each_member's_sign": {"agree": 3, "disagree": 0}, "on_each_pair's_order": {"agree": 3, "disagree": 0}, "mean_difference": 0.267, "mean_absolute_difference_as_percent_of_the_mean_size": 1.1, "mean_absolute_difference_in_changes_between_members_as_percent_of_their_mean_size": 5.3}, "HSE06 against r²SCAN+rVV10": {"on_each_member's_sign": {"agree": 3, "disagree": 0}, "on_each_pair's_order": {"agree": 3, "disagree": 0}, "mean_difference": -0.0333, "mean_absolute_difference_as_percent_of_the_mean_size": 0.4, "mean_absolute_difference_in_changes_between_members_as_percent_of_their_mean_size": 7.9}}}, {"quantity": "the polar phase's e33, in C/m²", "methods_and_checks": ["DFT, for one domain at 0 K, from structures that the learned potential PET-MAD proposed. Each functional has its own relaxations. Signs are for an axis along the polarisation, as counted from the fluorite structure. This quantity wasn't checked against measurements in HfO2 or ZrO2."], "members": [{"member": "Hf0.5Zr0.5O2", "note": "In every method the polar cell lies 25 to 26% of the way from the pure phase to the antipolar phase, so its piezoelectric constants can be far from an undistorted one's.", "r²SCAN": -0.63, "PBEsol": -0.66, "LDA": -0.79, "HSE06": -0.59}, {"member": "HfO2", "note": "In every method the polar cell lies 26% of the way from the pure phase to the antipolar phase, so its piezoelectric constants can be far from an undistorted one's.", "r²SCAN": -0.63, "PBEsol": -0.65, "HSE06": -0.64}, {"member": "ZrO2", "note": "In every method the polar cell lies 26 to 27% of the way from the pure phase to the antipolar phase, so its piezoelectric constants can be far from an undistorted one's.", "r²SCAN": -0.57, "PBEsol": -0.61, "LDA": -0.65, "HSE06": -0.54}]}, {"quantity": "the polar phase's d33 with its plane clamped, in pm/V", "methods_and_checks": ["DFT, for one domain at 0 K, from structures that the learned potential PET-MAD proposed. Each functional has its own relaxations. Signs are for an axis along the polarisation, as counted from the fluorite structure. This quantity wasn't checked against measurements in HfO2 or ZrO2."], "members": [{"member": "Hf0.5Zr0.5O2", "note": "In every method the polar cell lies 25 to 26% of the way from the pure phase to the antipolar phase, so its piezoelectric constants can be far from an undistorted one's.", "r²SCAN": -1.66, "PBEsol": -1.81, "LDA": -2.05, "HSE06": -1.52}, {"member": "HfO2", "note": "In every method the polar cell lies 26% of the way from the pure phase to the antipolar phase, so its piezoelectric constants can be far from an undistorted one's.", "r²SCAN": -1.6, "PBEsol": -1.72, "HSE06": -1.63}, {"member": "ZrO2", "note": "In every method the polar cell lies 26 to 27% of the way from the pure phase to the antipolar phase, so its piezoelectric constants can be far from an undistorted one's.", "r²SCAN": -1.54, "PBEsol": -1.7, "LDA": -1.74, "HSE06": -1.41}]}, {"quantity": "the tetragonal phase's mean static permittivity", "methods_and_checks": ["DFT, for one domain at 0 K, from structures that the learned potential PET-MAD proposed. Each functional has its own relaxations. Against measurements, the static permittivity of stress-free cells in r²SCAN+rVV10 had errors of −31 to +145% (8 values) in HfO2 and its alloys and −11 to +27% (6 values) in ZrO2 and its alloys."], "members": [{"member": "Hf0.5Zr0.5O2", "note": "In every method the tetragonal cell has distorted with the cell's own period, and only 46 to 72% of the Hf and Zr that could have eight bonds keep them. That can halve its permittivity.", "r²SCAN+rVV10": 33.2, "r²SCAN": 32.6, "PBEsol": 34.0, "LDA": 42.2, "HSE06": 29.9}, {"member": "HfO2", "note": "In r²SCAN+rVV10 it's nearer to the cubic phase than to the tetragonal one. In every method the tetragonal cell has distorted with the cell's own period, and only 26% of the Hf and Zr that could have eight bonds keep them. That can halve its permittivity.", "r²SCAN+rVV10": 23.6, "r²SCAN": 24.1, "PBEsol": 24.6, "LDA": 23.5, "HSE06": 23.2}, {"member": "ZrO2", "note": "In r²SCAN+rVV10, r²SCAN, PBEsol and HSE06 the tetragonal cell has distorted with the cell's own period, and only 36 to 72% of the Hf and Zr that could have eight bonds keep them. That can halve its permittivity. In r²SCAN+rVV10 the tetragonal cell would deform if it were wholly free, so its permittivity is only that of a held cell. The other methods weren't tested for that.", "PBEsol": 35.8, "LDA": 32.4, "HSE06": 32.0}]}, {"quantity": "the monoclinic phase's mean static permittivity", "methods_and_checks": ["DFT, for one domain at 0 K, from structures that the learned potential PET-MAD proposed. Each functional has its own relaxations. Against measurements, the static permittivity of stress-free cells in r²SCAN+rVV10 had errors of −31 to +145% (8 values) in HfO2 and its alloys and −11 to +27% (6 values) in ZrO2 and its alloys."], "members": [{"member": "Hf0.5Zr0.5O2", "r²SCAN+rVV10": 19.9, "r²SCAN": 21.6, "PBEsol": 20.7, "LDA": 19.2, "HSE06": 19.3}, {"member": "HfO2", "r²SCAN+rVV10": 18.6, "r²SCAN": 19.6, "PBEsol": 19.4, "LDA": 18.2, "HSE06": 18.8}, {"member": "ZrO2", "r²SCAN+rVV10": 21.3, "r²SCAN": 22.8, "PBEsol": 21.9, "LDA": 20.2, "HSE06": 20.4}], "agreement": {"margin": 0.2, "all methods": {"on_each_member's_sign": {"agree": 3, "disagree": 0}, "on_each_pair's_order": {"agree": 3, "disagree": 0}}, "r²SCAN against r²SCAN+rVV10": {"on_each_member's_sign": {"agree": 3, "disagree": 0}, "on_each_pair's_order": {"agree": 3, "disagree": 0}, "mean_difference": 1.4, "mean_absolute_difference_as_percent_of_the_mean_size": 7.0, "mean_absolute_difference_in_changes_between_members_as_percent_of_their_mean_size": 25.9}, "PBEsol against r²SCAN+rVV10": {"on_each_member's_sign": {"agree": 3, "disagree": 0}, "on_each_pair's_order": {"agree": 3, "disagree": 0}, "mean_difference": 0.733, "mean_absolute_difference_as_percent_of_the_mean_size": 3.7, "mean_absolute_difference_in_changes_between_members_as_percent_of_their_mean_size": 7.4}, "LDA against r²SCAN+rVV10": {"on_each_member's_sign": {"agree": 3, "disagree": 0}, "on_each_pair's_order": {"agree": 3, "disagree": 0}, "mean_difference": -0.733, "mean_absolute_difference_as_percent_of_the_mean_size": 3.7, "mean_absolute_difference_in_changes_between_members_as_percent_of_their_mean_size": 25.9}, "HSE06 against r²SCAN+rVV10": {"on_each_member's_sign": {"agree": 3, "disagree": 0}, "on_each_pair's_order": {"agree": 3, "disagree": 0}, "mean_difference": -0.433, "mean_absolute_difference_as_percent_of_the_mean_size": 2.8, "mean_absolute_difference_in_changes_between_members_as_percent_of_their_mean_size": 40.7}}}]}